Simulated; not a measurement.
{"material": "amorphous La₀.₅Ta₀.₅O₁.₇₁N₀.₁₉ on InGaAs₂", "family": "amorphous insulators on silicon, germanium and other cubic channels", "design": {"channel": "InGaAs2", "host": "Ta", "guest": "La", "share": 0.5, "nitrogen": 0.1}, "what": "one periodic stack of amorphous La₀.₅Ta₀.₅O₁.₇₁N₀.₁₉ and InGaAs₂(001), with two interfaces", "formula": "Ga24In24La23Ta23As40N10O89", "method": "A stack is periodic, with two abrupt interfaces on InGaAs₂(001), and has no native oxide, interlayer, hydrogen or fixed charge. Both of the channel's faces end in Ga and In. The insulator has just enough extra anions to take the electrons of the faces' cut bonds. The channel is an unstrained, ordered cell of eight atoms, and not a random alloy. The insulator was melted and quenched between the faces by the learned potential PET-MAD, with every mass set to 25 u, under restraints that keep the channel whole, its back bonds free of anions, the anions apart and the film unpolarised. Then r²SCAN relaxed it for up to about eight steps at one k-point, with the channel's inner planes held, and lined up the two sides by the potentials at their atoms. The insulator's edges are medians over 6 cells of the glass alone, which PET-MAD quenched and r²SCAN relaxed. They are from PBE0 with 1/ε∞ of exact exchange, in one snapshot of PET-MAD's zero-point and 300 K vibrations. The channel's edges are HSE06's at r²SCAN's lattice, with the valence edge raised as spin–orbit coupling raises r²SCAN's. The code is our DFT code, but for the channel's lattice and spin–orbit shift and the glass's ε∞, which are VASP's.", "check_against_measurements": {"summary": "This method failed its check, against internal photoemission from one group on 12 channels and photoemission from seven groups on silicon. Between channels, a change in the insulator's conduction edge over the channel's valence edge was 0.68 eV off (root mean square), where 0.5 was allowed and predicting no change gives 0.70. A change of insulator was 0.69 eV off for electrons, against 0.64, and 0.87 for holes, against 0.92. Without silica, both were about twice as far off as predicting no change. Against internal photoemission, the conduction edges of insulators other than silica lay 0.5 eV too low on silicon, on average, and 0.5 eV too high on germanium. Barriers for holes were 0.7 eV too high on average, and Al₂O₃'s and HfO₂'s on silicon 0.9 to 2.3 eV too high. Nine of the alloy channels weren't compared, SiGe among them. The channel's gap, which the barrier for electrons subtracts, is unchecked, as are the density, the permittivity and the bonds.", "properties": {}}, "caveats": ["The potential feels no long-range field, and it sets where the ions near the interface end up, and so the interface's dipole. Melting eight pairs again in r²SCAN moved their mean barriers by up to 0.7 eV, and the standard errors leave that out.", "A stack has a gap if r²SCAN gives it over 0.3 eV at its one k-point. The others are averaged in, and the mean is unsound if they are the majority.", "By our own rule, a cell is partly crystallised if its cations' strongest Bragg peak is over half a perfect crystal's. Glassy ones have 0.15 to 0.4 of it, and some lie between.", "The hybrid's gaps of these glasses can miss those of real films by about 2 eV either way. Silica's is 9.9 eV against a measured 8.9 (Afanas'ev and Stesmans, 2000)."], "this_stack": {"electron_barrier_ev": 2.297, "hole_barrier_ev": 2.114, "r2scan_gap_at_one_k_point_ev": 1.437}, "mean_of_all_stacks": {"electron_barrier_ev": 2.532, "hole_barrier_ev": 1.879, "percent_with_a_gap": 100.0}, "partly_crystallised": false, "strongest_bragg_peak_of_the_cations": 0.239, "mean_atom_of_the_channel_faces": {"bonds_to_insulator_anions": 2.062, "bonds_to_insulator_cations": 0.062, "bonds_along_the_face": 0.0, "share_with_under_four_bonds": 0.062}, "largest_force_left_ev_angstrom": 0.441, "quench_ps": 13.8, "structure_from_learned_potential": {"lattice_angstrom": [[11.782, 0.0, 0.0], [0.0, 11.782, 0.0], [0.0, 0.0, 34.242]], "sites_fractional": [["Ga", 0.0196, 0.0101, 0.4353], ["In", 0.2284, 0.2153, 0.4334], ["Ga", 0.0185, 0.4896, 0.4351], ["In", 0.2138, 0.7229, 0.4333], ["Ga", 0.4938, 0.9563, 0.4258], ["In", 0.7911, 0.3133, 0.4386], ["Ga", 0.5291, 0.5213, 0.4253], ["In", 0.7564, 0.7406, 0.4207], ["As", 0.123, 0.3643, 0.3887], ["As", 0.3919, 0.1162, 0.3931], ["As", 0.111, 0.8725, 0.3888], ["As", 0.3798, 0.6303, 0.3902], ["As", 0.6269, 0.3738, 0.3879], ["As", 0.8857, 0.1361, 0.3966], ["As", 0.627, 0.875, 0.3807], ["As", 0.9062, 0.6192, 0.387], ["Ga", 0.0003, 0.2487, 0.346], ["In", 0.2518, 0.999, 0.3458], ["Ga", 0.001, 0.752, 0.3431], ["In", 0.2517, 0.4989, 0.3455], ["Ga", 0.5043, 0.2496, 0.3458], ["In", 0.7628, 0.0156, 0.3449], ["Ga", 0.4969, 0.748, 0.3434], ["In", 0.7552, 0.5044, 0.3442], ["As", 0.1151, 0.125, 0.3011], ["As", 0.385, 0.375, 0.3011], ["As", 0.1151, 0.625, 0.3011], ["As", 0.385, 0.875, 0.3011], ["As", 0.6151, 0.125, 0.3011], ["As", 0.885, 0.375, 0.3011], ["As", 0.6151, 0.625, 0.3011], ["As", 0.885, 0.875, 0.3011], ["Ga", 0.0, 0.0, 0.258], ["In", 0.25, 0.25, 0.258], ["Ga", 0.0, 0.5, 0.258], ["In", 0.25, 0.75, 0.258], ["Ga", 0.5, 0.0, 0.258], ["In", 0.75, 0.25, 0.258], ["Ga", 0.5, 0.5, 0.258], ["In", 0.75, 0.75, 0.258], ["As", 0.1151, 0.375, 0.215], ["As", 0.385, 0.125, 0.215], ["As", 0.1151, 0.875, 0.215], ["As", 0.385, 0.625, 0.215], ["As", 0.6151, 0.375, 0.215], ["As", 0.885, 0.125, 0.215], ["As", 0.6151, 0.875, 0.215], ["As", 0.885, 0.625, 0.215], ["Ga", 0.0, 0.25, 0.172], ["In", 0.25, 0.0, 0.172], ["Ga", 0.0, 0.75, 0.172], ["In", 0.25, 0.5, 0.172], ["Ga", 0.5, 0.25, 0.172], ["In", 0.75, 0.0, 0.172], ["Ga", 0.5, 0.75, 0.172], ["In", 0.75, 0.5, 0.172], ["As", 0.1151, 0.125, 0.129], ["As", 0.385, 0.375, 0.129], ["As", 0.1151, 0.625, 0.129], ["As", 0.385, 0.875, 0.129], ["As", 0.6151, 0.125, 0.129], ["As", 0.885, 0.375, 0.129], ["As", 0.6151, 0.625, 0.129], ["As", 0.885, 0.875, 0.129], ["Ga", 0.0019, 0.0026, 0.0878], ["In", 0.2581, 0.2487, 0.0842], ["Ga", 0.9963, 0.5041, 0.0833], ["In", 0.2461, 0.7533, 0.0867], ["Ga", 0.5014, 0.9988, 0.0862], ["In", 0.7524, 0.2517, 0.0863], ["Ga", 0.4988, 0.4973, 0.0872], ["In", 0.7545, 0.7438, 0.0846], ["As", 0.1339, 0.3885, 0.0408], ["As", 0.4005, 0.1237, 0.0375], ["As", 0.1289, 0.8977, 0.0468], ["As", 0.3812, 0.62, 0.0464], ["As", 0.6144, 0.3714, 0.042], ["As", 0.897, 0.1369, 0.045], ["As", 0.6214, 0.8805, 0.0437], ["As", 0.8771, 0.6224, 0.0347], ["Ga", 0.0381, 0.2434, 0.0022], ["In", 0.2487, 0.0346, 0.9911], ["Ga", 0.0046, 0.7767, 0.0077], ["In", 0.2598, 0.5162, 0.9904], ["Ga", 0.5575, 0.2094, 0.9979], ["In", 0.7757, 0.9951, 0.0046], ["Ga", 0.4833, 0.7636, 0.0092], ["In", 0.6912, 0.5153, 0.991], ["O", 0.4866, 0.8442, 0.7777], ["O", 0.7859, 0.4092, 0.9492], ["O", 0.3029, 0.1047, 0.9278], ["Ta", 0.5598, 0.5421, 0.6865], ["O", 0.7119, 0.7873, 0.8216], ["La", 0.1666, 0.9677, 0.5213], ["O", 0.1912, 0.2968, 0.8384], ["Ta", 0.3986, 0.812, 0.5929], ["O", 0.2245, 0.4723, 0.7319], ["O", 0.046, 0.8266, 0.5511], ["La", 0.4469, 0.262, 0.7125], ["O", 0.6968, 0.4571, 0.6349], ["Ta", 0.2125, 0.3904, 0.7947], ["O", 0.2864, 0.3056, 0.5716], ["O", 0.8087, 0.1283, 0.8371], ["O", 0.5029, 0.4937, 0.4787], ["O", 0.1511, 0.714, 0.8154], ["La", 0.1443, 0.6518, 0.5256], ["O", 0.5596, 0.0547, 0.8941], ["O", 0.6801, 0.1265, 0.9765], ["O", 0.1004, 0.4144, 0.539], ["O", 0.3612, 0.0076, 0.8518], ["O", 0.3195, 0.5058, 0.8104], ["O", 0.5189, 0.2471, 0.9456], ["Ta", 0.0108, 0.9891, 0.9479], ["Ta", 0.7045, 0.5291, 0.859], ["La", 0.4182, 0.5127, 0.6001], ["La", 0.2677, 0.6116, 0.8675], ["Ta", 0.7101, 0.1453, 0.7874], ["La", 0.8921, 0.5416, 0.6635], ["O", 0.6941, 0.5522, 0.5213], ["O", 0.0006, 0.6393, 0.7156], ["Ta", 0.5421, 0.9623, 0.746], ["Ta", 0.9626, 0.7629, 0.5983], ["O", 0.6455, 0.9814, 0.7957], ["O", 0.8307, 0.8202, 0.5621], ["O", 0.1394, 0.082, 0.4609], ["Ta", 0.2475, 0.9359, 0.7168], ["La", 0.1466, 0.2409, 0.9077], ["O", 0.58, 0.6746, 0.9762], ["N", 0.4155, 0.2721, 0.8756], ["N", 0.3296, 0.6198, 0.9437], ["N", 0.0708, 0.4591, 0.8021], ["O", 0.5469, 0.6478, 0.6461], ["O", 0.8066, 0.9545, 0.6743], ["O", 0.0422, 0.1177, 0.8566], ["Ta", 0.4371, 0.3734, 0.9216], ["O", 0.2706, 0.7851, 0.7069], ["O", 0.8278, 0.0295, 0.7606], ["O", 0.2534, 0.0039, 0.6608], ["La", 0.985, 0.6274, 0.7856], ["Ta", 0.7645, 0.3384, 0.6099], ["O", 0.3763, 0.741, 0.8347], ["La", 0.6554, 0.6693, 0.7638], ["Ta", 0.6049, 0.4204, 0.5145], ["La", 0.1233, 0.3261, 0.6114], ["O", 0.1296, 0.7001, 0.9804], ["O", 0.0539, 0.704, 0.6415], ["O", 0.2588, 0.2662, 0.6821], ["O", 0.9163, 0.3863, 0.6086], ["La", 0.703, 0.1857, 0.9116], ["O", 0.1307, 0.5795, 0.4592], ["La", 0.5297, 0.864, 0.8502], ["Ta", 0.1548, 0.3471, 0.7105], ["N", 0.4903, 0.6125, 0.7295], ["La", 0.1767, 0.8954, 0.8388], ["O", 0.5915, 0.2109, 0.8131], ["O", 0.6155, 0.8658, 0.7136], ["O", 0.7553, 0.8071, 0.4809], ["O", 0.9707, 0.9352, 0.4831], ["O", 0.1377, 0.0978, 0.589], ["La", 0.9748, 0.2821, 0.8172], ["Ta", 0.7599, 0.3994, 0.7398], ["O", 0.6042, 0.5466, 0.8166], ["O", 0.5061, 0.3945, 0.5556], ["O", 0.9519, 0.5913, 0.9237], ["O", 0.6141, 0.1177, 0.7382], ["N", 0.6669, 0.6331, 0.8994], ["N", 0.9368, 0.899, 0.8253], ["Ta", 0.4129, 0.1122, 0.8887], ["O", 0.8407, 0.3649, 0.6949], ["La", 0.6648, 0.8325, 0.6468], ["La", 0.2016, 0.6142, 0.6702], ["N", 0.096, 0.1268, 0.9708], ["O", 0.3033, 0.8986, 0.5625], ["Ta", 0.5158, 0.6306, 0.9259], ["O", 0.2101, 0.7995, 0.4887], ["La", 0.3353, 0.6989, 0.7717], ["O", 0.7376, 0.3513, 0.5563], ["O", 0.3143, 0.706, 0.6207], ["O", 0.2797, 0.3012, 0.4825], ["Ta", 0.9083, 0.0189, 0.8656], ["Ta", 0.807, 0.8938, 0.7925], ["La", 0.4877, 0.3765, 0.8174], ["O", 0.032, 0.159, 0.6598], ["O", 0.6863, 0.3765, 0.8723], ["O", 0.159, 0.9169, 0.9547], ["O", 0.4815, 0.7139, 0.5614], ["O", 0.6004, 0.3842, 0.7355], ["O", 0.4831, 0.8774, 0.4693], ["O", 0.1105, 0.2754, 0.7573], ["O", 0.7452, 0.2022, 0.6367], ["Ta", 0.2504, 0.7646, 0.9509], ["Ta", 0.2532, 0.3846, 0.5275], ["O", 0.2912, 0.3734, 0.9422], ["Ta", 0.8901, 0.8171, 0.5104], ["N", 0.9089, 0.4193, 0.4655], ["O", 0.0634, 0.4198, 0.6739], ["O", 0.5025, 0.8996, 0.6203], ["O", 0.3083, 0.5322, 0.5351], ["La", 0.8878, 0.4791, 0.5292], ["N", 0.914, 0.8903, 0.9773], ["O", 0.9046, 0.0974, 0.9212], ["O", 0.472, 0.7709, 0.9074], ["O", 0.6669, 0.3078, 0.4829], ["O", 0.0114, 0.9122, 0.897], ["O", 0.4525, 0.5066, 0.8855], ["O", 0.0904, 0.9612, 0.7079], ["O", 0.8392, 0.7349, 0.6364], ["O", 0.5371, 0.4708, 0.9532], ["O", 0.3645, 0.84, 0.9824], ["O", 0.3604, 0.3084, 0.768], ["La", 0.9515, 0.8278, 0.6943], ["O", 0.238, 0.915, 0.7711], ["O", 0.8486, 0.5877, 0.8484], ["O", 0.9444, 0.6753, 0.5], ["O", 0.0333, 0.3577, 0.9586], ["O", 0.9786, 0.6198, 0.5762], ["O", 0.7176, 0.5673, 0.7051], ["O", 0.8406, 0.7842, 0.7551], ["La", 0.8408, 0.1325, 0.6914], ["La", 0.852, 0.7526, 0.8922], ["Ta", 0.9282, 0.4381, 0.9282], ["O", 0.6224, 0.6415, 0.4386], ["O", 0.464, 0.4219, 0.668], ["O", 0.2355, 0.4812, 0.6237], ["O", 0.9609, 0.354, 0.8832], ["O", 0.2153, 0.7811, 0.8969], ["O", 0.4026, 0.0166, 0.724], ["La", 0.5659, 0.7181, 0.4972], ["N", 0.8073, 0.2653, 0.7679], ["Ta", 0.1121, 0.0372, 0.6375], ["O", 0.7794, 0.9378, 0.8859], ["O", 0.0151, 0.9131, 0.6268], ["O", 0.8127, 0.5155, 0.7718]]}, "structure_after_r2scan": {"lattice_angstrom": [[11.782, 0.0, 0.0], [0.0, 11.782, 0.0], [0.0, 0.0, 34.242]], "sites_fractional": [["Ga", 0.0144, 0.0052, 0.435], ["In", 0.2231, 0.2121, 0.4326], ["Ga", 0.0089, 0.4883, 0.4361], ["In", 0.2099, 0.7192, 0.4327], ["Ga", 0.4883, 0.956, 0.4241], ["In", 0.7843, 0.3114, 0.4384], ["Ga", 0.5249, 0.5195, 0.4226], ["In", 0.7508, 0.7397, 0.4224], ["As", 0.116, 0.3626, 0.3891], ["As", 0.3891, 0.1172, 0.3921], ["As", 0.1079, 0.8699, 0.3885], ["As", 0.3766, 0.6306, 0.389], ["As", 0.6241, 0.3712, 0.3865], ["As", 0.884, 0.1354, 0.3967], ["As", 0.6254, 0.8741, 0.3806], ["As", 0.9011, 0.6202, 0.3875], ["Ga", 0.998, 0.247, 0.3459], ["In", 0.2495, 0.9969, 0.3459], ["Ga", 0.9985, 0.75, 0.343], ["In", 0.248, 0.4958, 0.346], ["Ga", 0.5022, 0.2484, 0.345], ["In", 0.762, 0.0146, 0.3452], ["Ga", 0.496, 0.7475, 0.3432], ["In", 0.7538, 0.5034, 0.3443], ["As", 0.1151, 0.125, 0.3011], ["As", 0.385, 0.375, 0.3011], ["As", 0.1151, 0.625, 0.3011], ["As", 0.385, 0.875, 0.3011], ["As", 0.6151, 0.125, 0.3011], ["As", 0.885, 0.375, 0.3011], ["As", 0.6151, 0.625, 0.3011], ["As", 0.885, 0.875, 0.3011], ["Ga", 0.0, 0.0, 0.258], ["In", 0.25, 0.25, 0.258], ["Ga", 0.0, 0.5, 0.258], ["In", 0.25, 0.75, 0.258], ["Ga", 0.5, 0.0, 0.258], ["In", 0.75, 0.25, 0.258], ["Ga", 0.5, 0.5, 0.258], ["In", 0.75, 0.75, 0.258], ["As", 0.1151, 0.375, 0.215], ["As", 0.385, 0.125, 0.215], ["As", 0.1151, 0.875, 0.215], ["As", 0.385, 0.625, 0.215], ["As", 0.6151, 0.375, 0.215], ["As", 0.885, 0.125, 0.215], ["As", 0.6151, 0.875, 0.215], ["As", 0.885, 0.625, 0.215], ["Ga", 0.0, 0.25, 0.172], ["In", 0.25, 0.0, 0.172], ["Ga", 0.0, 0.75, 0.172], ["In", 0.25, 0.5, 0.172], ["Ga", 0.5, 0.25, 0.172], ["In", 0.75, 0.0, 0.172], ["Ga", 0.5, 0.75, 0.172], ["In", 0.75, 0.5, 0.172], ["As", 0.1151, 0.125, 0.129], ["As", 0.385, 0.375, 0.129], ["As", 0.1151, 0.625, 0.129], ["As", 0.385, 0.875, 0.129], ["As", 0.6151, 0.125, 0.129], ["As", 0.885, 0.375, 0.129], ["As", 0.6151, 0.625, 0.129], ["As", 0.885, 0.875, 0.129], ["Ga", 0.0015, 0.0033, 0.0878], ["In", 0.2569, 0.2484, 0.0837], ["Ga", 0.9931, 0.5051, 0.0831], ["In", 0.2477, 0.7517, 0.0854], ["Ga", 0.5002, 0.9966, 0.0855], ["In", 0.7498, 0.2537, 0.0863], ["Ga", 0.4968, 0.4982, 0.0862], ["In", 0.7529, 0.7426, 0.0845], ["As", 0.1244, 0.3833, 0.041], ["As", 0.3927, 0.1173, 0.0372], ["As", 0.1264, 0.8973, 0.0464], ["As", 0.3764, 0.6124, 0.0435], ["As", 0.6073, 0.3659, 0.0416], ["As", 0.8915, 0.1349, 0.0453], ["As", 0.6113, 0.8702, 0.0428], ["As", 0.87, 0.6185, 0.0345], ["Ga", 0.0272, 0.2416, 0.001], ["In", 0.2415, 0.0343, 0.9881], ["Ga", 0.9924, 0.7785, 0.0091], ["In", 0.2463, 0.5008, 0.9895], ["Ga", 0.5491, 0.2016, 0.9979], ["In", 0.7693, 0.987, 0.0078], ["Ga", 0.478, 0.7516, 0.0036], ["In", 0.6809, 0.5044, 0.9886], ["O", 0.4791, 0.8405, 0.775], ["O", 0.7669, 0.3975, 0.9464], ["O", 0.2899, 0.0931, 0.9258], ["Ta", 0.5536, 0.5436, 0.6828], ["O", 0.6981, 0.7868, 0.8184], ["La", 0.1644, 0.9551, 0.5185], ["O", 0.1719, 0.3067, 0.8338], ["Ta", 0.3911, 0.8166, 0.5948], ["O", 0.2146, 0.4225, 0.7249], ["O", 0.0393, 0.8195, 0.5502], ["La", 0.4122, 0.2846, 0.7108], ["O", 0.6838, 0.4463, 0.6374], ["Ta", 0.1985, 0.3896, 0.7871], ["O", 0.2681, 0.2867, 0.5668], ["O", 0.8022, 0.1297, 0.8372], ["O", 0.4899, 0.4883, 0.4746], ["O", 0.1358, 0.71, 0.8118], ["La", 0.1328, 0.6379, 0.5255], ["O", 0.5357, 0.0319, 0.8942], ["O", 0.6686, 0.1119, 0.978], ["O", 0.1102, 0.4215, 0.5341], ["O", 0.3438, 0.0096, 0.8475], ["O", 0.2997, 0.5094, 0.8051], ["O", 0.5092, 0.2377, 0.9461], ["Ta", 0.0037, 0.9884, 0.9482], ["Ta", 0.7097, 0.5575, 0.8407], ["La", 0.4139, 0.5277, 0.5966], ["La", 0.2711, 0.6147, 0.8666], ["Ta", 0.6925, 0.1507, 0.7909], ["La", 0.8839, 0.5354, 0.6621], ["O", 0.6682, 0.546, 0.5217], ["O", 0.9844, 0.6341, 0.7116], ["Ta", 0.5283, 0.9692, 0.7453], ["Ta", 0.9622, 0.762, 0.5989], ["O", 0.6316, 0.9822, 0.7959], ["O", 0.8257, 0.8232, 0.563], ["O", 0.1352, 0.0777, 0.4597], ["Ta", 0.236, 0.9316, 0.7149], ["La", 0.1301, 0.2427, 0.9052], ["O", 0.5788, 0.6701, 0.9699], ["N", 0.3997, 0.2677, 0.8764], ["N", 0.2939, 0.6027, 0.9421], ["N", 0.0518, 0.454, 0.7893], ["O", 0.557, 0.6505, 0.6425], ["O", 0.8035, 0.9571, 0.6758], ["O", 0.0356, 0.1197, 0.8565], ["Ta", 0.4243, 0.3615, 0.9226], ["O", 0.2438, 0.7777, 0.7058], ["O", 0.8127, 0.0387, 0.762], ["O", 0.2408, 0.9922, 0.6583], ["La", 0.9736, 0.6313, 0.7839], ["Ta", 0.7459, 0.3311, 0.6088], ["O", 0.3481, 0.7623, 0.831], ["La", 0.6325, 0.6903, 0.757], ["Ta", 0.5842, 0.4109, 0.5119], ["La", 0.1103, 0.3324, 0.6032], ["O", 0.1084, 0.7028, 0.9814], ["O", 0.0612, 0.7074, 0.6383], ["O", 0.2358, 0.2371, 0.6784], ["O", 0.8955, 0.382, 0.6027], ["La", 0.6928, 0.1416, 0.9123], ["O", 0.1215, 0.5799, 0.4574], ["La", 0.5158, 0.8559, 0.8474], ["Ta", 0.115, 0.3045, 0.7031], ["N", 0.4749, 0.6187, 0.7226], ["La", 0.1693, 0.8889, 0.8366], ["O", 0.5797, 0.2073, 0.8218], ["O", 0.6055, 0.879, 0.7115], ["O", 0.7441, 0.8051, 0.4823], ["O", 0.9631, 0.9289, 0.4818], ["O", 0.1091, 0.1249, 0.5995], ["La", 0.9639, 0.2851, 0.8143], ["Ta", 0.7416, 0.4124, 0.7415], ["O", 0.5694, 0.5765, 0.8124], ["O", 0.4653, 0.3847, 0.5466], ["O", 0.9272, 0.5873, 0.9262], ["O", 0.5955, 0.1247, 0.7412], ["N", 0.668, 0.6366, 0.8906], ["N", 0.9241, 0.9028, 0.8249], ["Ta", 0.3963, 0.1048, 0.8864], ["O", 0.8376, 0.3706, 0.7004], ["La", 0.6659, 0.8428, 0.6441], ["La", 0.1964, 0.5916, 0.6696], ["N", 0.089, 0.1272, 0.9698], ["O", 0.2901, 0.8993, 0.5651], ["Ta", 0.5303, 0.6143, 0.9182], ["O", 0.2071, 0.7909, 0.4884], ["La", 0.3206, 0.7006, 0.7687], ["O", 0.7009, 0.3477, 0.5566], ["O", 0.3192, 0.7039, 0.6235], ["O", 0.28, 0.3033, 0.4793], ["Ta", 0.9047, 0.0218, 0.8645], ["Ta", 0.7945, 0.8982, 0.7917], ["La", 0.4803, 0.383, 0.8196], ["O", 0.0178, 0.1744, 0.674], ["O", 0.6978, 0.4103, 0.8541], ["O", 0.1482, 0.9141, 0.9544], ["O", 0.4711, 0.7213, 0.5609], ["O", 0.5876, 0.3897, 0.7303], ["O", 0.4676, 0.8737, 0.4662], ["O", 0.093, 0.2523, 0.7549], ["O", 0.7351, 0.1966, 0.6366], ["Ta", 0.2326, 0.752, 0.9504], ["Ta", 0.2664, 0.3835, 0.5255], ["O", 0.2813, 0.3565, 0.9452], ["Ta", 0.8811, 0.8145, 0.5112], ["N", 0.8969, 0.421, 0.4665], ["O", 0.057, 0.4184, 0.6676], ["O", 0.4998, 0.9052, 0.6193], ["O", 0.3051, 0.5409, 0.5336], ["La", 0.8626, 0.484, 0.5297], ["N", 0.9045, 0.8908, 0.9778], ["O", 0.9016, 0.1007, 0.9212], ["O", 0.447, 0.7351, 0.8992], ["O", 0.6544, 0.3028, 0.4806], ["O", 0.0012, 0.9133, 0.8971], ["O", 0.4443, 0.4943, 0.8847], ["O", 0.0806, 0.972, 0.707], ["O", 0.8399, 0.7371, 0.6379], ["O", 0.5312, 0.4653, 0.9503], ["O", 0.3579, 0.8254, 0.9781], ["O", 0.359, 0.3063, 0.7722], ["La", 0.9491, 0.8255, 0.6933], ["O", 0.2262, 0.9098, 0.769], ["O", 0.8617, 0.6221, 0.8449], ["O", 0.9281, 0.6693, 0.5008], ["O", 0.0131, 0.3558, 0.9585], ["O", 0.9617, 0.6155, 0.5773], ["O", 0.7105, 0.5684, 0.7059], ["O", 0.8321, 0.7929, 0.7533], ["La", 0.8179, 0.1361, 0.6962], ["La", 0.8492, 0.754, 0.8942], ["Ta", 0.9092, 0.4331, 0.9266], ["O", 0.6176, 0.6377, 0.4379], ["O", 0.4438, 0.4362, 0.6632], ["O", 0.2306, 0.4862, 0.6163], ["O", 0.9594, 0.3588, 0.8814], ["O", 0.1979, 0.7743, 0.8966], ["O", 0.3874, 0.0117, 0.7224], ["La", 0.5486, 0.7154, 0.4958], ["N", 0.7778, 0.2774, 0.7709], ["Ta", 0.0959, 0.0471, 0.6454], ["O", 0.7681, 0.9529, 0.888], ["O", 0.0079, 0.9222, 0.6282], ["O", 0.7731, 0.5276, 0.7809]]}, "definitions": "The barrier for holes is the channel's valence edge less the insulator's, and that for electrons is the insulator's conduction edge less the channel's. By our own rule, the glass's valence edge passes over one filled level for every 20 anions, which in oxides usually puts it 0.2 to 0.7 eV under the highest, and with nitrogen can put it further. Its conduction edge passes over up to as many empty levels that are spread over fewer than ten atoms.", "run_times": ["r²SCAN and HSE06 on the channel's crystal in our DFT code (8 atoms): 279 s on 16 vCPUs (AMD EPYC).", "melt, quench and vibrations of the glass with PET-MAD, 6 runs (93 atoms): 976 to 1,586 s each on 4 vCPUs (Intel Xeon).", "r²SCAN relaxation of the glass in our DFT code, 6 runs (93 atoms): 315 to 918 s each on 16 vCPUs (Intel Xeon).", "levels of the glass in our DFT code, once with HSE06 and twice with dielectric-dependent PBE0, 6 runs (93 atoms): 209 to 682 s each on 16 vCPUs (AMD EPYC, Intel Xeon).", "melt and quench of the insulator on the channel with PET-MAD, 10 runs (233 atoms): 762 to 1,002 s each on 16 vCPUs (AMD EPYC, Intel Xeon).", "r²SCAN relaxation of the stack in our DFT code, 10 runs (233 atoms): 373 to 874 s each on 16 vCPUs (Intel Xeon)."]}